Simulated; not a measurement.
{"formula": "TlPaTeO6", "space_group": "P-31c", "property": "effective masses", "method": {"name": "r²SCAN without spin–orbit coupling or phonons, as the bare bands' conductivity masses, averaged over each edge's carriers at 300 K", "program": "The DFT code and BoltzTraP2 26.3.1"}, "notes": ["A carrier's mass is the harmonic mean over directions.", "The distance to the next band is the least at one k-point, among the states within 0.1 eV of the edge.", "A density-of-states mass gives the effective density of states at 300 K, and can lie under the conductivity mass where a band isn't parabolic.", "In reality an actinide's 5f bands are much changed by spin–orbit coupling and by correlation, which are left out, so the figures for any edge that is made of them are only a rough guide.", "The remaining notes are on the crystal's structure and ground state.", "Few compounds of Pa have been made, so a missing competing phase is likelier than usual.", "Where empty 5f levels set the gap, that in r²SCAN can be far narrower than a hybrid functional's, and we haven't tested it against measurement."], "caution": "Some of these results are doubtful; see the notes after them.", "values": {"electron_mass_mₑ": 23, "electron_masses_by_direction_mₑ": {"in the ab plane": 28, "along c": 17}, "electron_density_of_states_mass_mₑ": 20, "effective_density_of_conduction_states_at_300_K_per_cm3": 2.2e+21, "conduction_bottom_at": "M", "distance_to_the_next_conduction_band_eV": 0.0, "hole_mass_mₑ": 0.93, "hole_masses_by_direction_mₑ": {"in the ab plane": 1.3, "along c": 0.6}, "hole_density_of_states_mass_mₑ": 1.0, "effective_density_of_valence_states_at_300_K_per_cm3": 2.6e+19, "valence_top_at": "Γ", "distance_to_the_next_valence_band_eV": 0.45}, "structure": {"cell": {"a": 5.657, "c": 11.879}, "sites": [["Tl", "2b", 0, 0, 0], ["Pa", "2c", "1/3", "2/3", 0.25], ["Te", "2d", "2/3", "1/3", 0.25], ["O", "12i", 0.0345, 0.4009, 0.6588]], "relaxed_in": "r²SCAN", "starting_structure": "a calculated one from the Alexandria database"}, "ground_state": {"method": "r²SCAN", "program": "dft", "energy_above_hull_meV_per_atom": 110, "magnetic_order": "none"}, "notes_on_the_results": {"notes": ["HSE06 puts the conduction bottom at Γ, so the electrons' masses may differ from these."], "on_the_method": {"known_error": "We have no test on bands as narrow as its electrons', whose masses depend strongly on the functional, and whose real carriers often hop as small polarons."}}, "run_times": {"this_property": ["r²SCAN single point with band energies, 5 runs (18 atoms, 32 k-points): from 12 s (bands at 35 k-points) to 37 s (bands at 320 k-points) on 16 vCPUs (Intel Xeon), summing to 2.1 min.", "BoltzTraP2, band interpolation and Boltzmann transport (18 atoms, 6 bands, 265 irreducible k-points): 5 s on 4 vCPUs (AMD EPYC).", "Together these used 33 vCPU-minutes."]}}